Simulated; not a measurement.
{"material": "amorphous Ge₁₉In₁₁Se₇₀", "nominal_atomic_percent": {"Ge": 19.0, "In": 11.0, "Se": 70.0}, "how_its_cells_were_made": "A learned potential (a NEP) cooled 6 melts of about 100 atoms (starting temperature 1200 K) at 0.7 K/ps, under 0.3 GPa, and another, PET-MAD, annealed them. VASP, in r²SCAN+rVV10 without spin, then relaxed each glass's atoms and volume at 0 K. The melts were cooled under a load, which was chosen to bring six trial glasses near their measured densities. So fast a quench leaves more disorder than a real glass has, and the composition may really crystallise or unmix.", "cell": "Number 4 of 6. One cell's values scatter about the glass's.", "atoms_in_the_cell": {"Ge": 19, "In": 12, "Se": 71}, "structure": {"method": "A learned potential's quench, last relaxed in r²SCAN+rVV10 by our DFT code.", "cubic_cell_side_angstrom": 14.455, "positions_angstrom": {"Ge": [[9.52, 6.27, 4.97], [2.99, 9.08, 11.07], [8.38, 1.49, 11.69], [7.53, 6.84, 14.45], [14.09, 12.05, 5.78], [11.66, 11.04, 13.38], [7.4, 8.67, 3.39], [2.67, 6.8, 8.31], [5.5, 13.26, 2.0], [2.46, 6.44, 1.75], [4.58, 1.21, 3.71], [12.81, 3.18, 1.73], [10.31, 8.3, 12.85], [7.46, 11.12, 6.15], [0.02, 0.55, 11.2], [2.28, 12.44, 0.55], [0.67, 0.61, 7.79], [4.54, 11.56, 11.99], [13.82, 12.32, 1.78]], "In": [[1.36, 8.97, 6.06], [5.09, 3.73, 7.97], [7.5, 11.48, 9.56], [7.21, 5.15, 11.15], [8.72, 3.23, 8.54], [8.81, 14.04, 7.53], [10.58, 10.85, 7.57], [14.09, 5.47, 14.02], [8.45, 0.03, 0.12], [11.16, 2.94, 4.91], [13.87, 7.79, 10.6], [13.85, 6.11, 3.97]], "Se": [[12.39, 5.56, 1.85], [7.33, 12.31, 0.91], [6.72, 12.38, 11.81], [13.92, 2.58, 8.55], [4.45, 0.88, 1.35], [6.33, 12.75, 7.47], [4.04, 9.56, 13.18], [9.45, 12.28, 5.46], [0.8, 9.82, 11.27], [2.84, 1.04, 6.88], [11.6, 12.41, 0.84], [7.12, 5.34, 8.48], [3.2, 13.32, 12.97], [5.71, 3.17, 4.43], [4.06, 10.79, 9.77], [10.0, 0.0, 12.41], [12.73, 12.11, 11.56], [7.41, 1.1, 9.47], [5.42, 4.77, 2.04], [12.59, 4.87, 6.13], [9.38, 4.3, 3.7], [0.64, 10.72, 0.59], [9.42, 3.69, 11.17], [2.18, 2.95, 9.92], [12.53, 8.82, 13.5], [3.87, 8.29, 6.89], [6.36, 2.07, 6.48], [2.37, 0.82, 4.54], [3.54, 7.96, 3.17], [9.37, 10.47, 13.06], [13.09, 10.53, 7.31], [6.1, 13.93, 4.2], [13.74, 13.73, 13.0], [9.97, 7.65, 10.57], [3.07, 6.37, 4.98], [12.57, 1.43, 10.08], [5.01, 4.06, 11.92], [12.77, 11.75, 3.82], [1.36, 2.32, 12.02], [9.6, 9.24, 2.79], [9.94, 12.61, 9.41], [9.66, 1.32, 2.03], [6.86, 7.44, 12.26], [14.31, 8.56, 4.05], [7.28, 4.58, 0.68], [1.13, 7.46, 0.16], [13.23, 2.02, 3.72], [0.92, 14.13, 1.63], [10.4, 1.76, 7.18], [10.72, 5.99, 7.08], [8.19, 9.49, 7.81], [0.29, 3.11, 0.41], [7.23, 6.93, 4.99], [3.77, 5.05, 0.36], [1.71, 4.81, 3.44], [2.76, 4.62, 7.32], [6.72, 1.51, 13.31], [6.03, 10.37, 4.43], [3.85, 11.55, 2.07], [9.86, 6.62, 14.42], [11.15, 2.19, 0.39], [0.38, 7.3, 8.02], [1.17, 13.66, 9.62], [6.39, 8.53, 1.23], [3.48, 6.81, 10.53], [11.67, 9.08, 9.78], [10.75, 8.29, 4.6], [1.88, 11.53, 5.98], [13.55, 14.3, 6.22], [13.22, 5.54, 11.61], [4.52, 2.43, 10.29]]}}, "density": {"method": "The volume that VASP's r²SCAN+rVV10 gave after the learned potential's quench.", "known_error": "It was about 4% under the measured density in 32 chalcogenide glasses and films.", "g_per_cm3": 4.6}, "thermal_conductivity": {"method": "Calculated by the harmonic theory of Allen and Feldman, in r²SCAN+rVV10 without spin, by our plane-wave PAW DFT code. That relaxed the cell's atoms again at its volume, to 0.003 eV/Å, and found its force constants by perturbation theory, at 300 eV and Γ. They were interpolated to 4×4×4 wavevectors, with the long-ranged forces of the Born charges. A mode's diffusivity sums its couplings to the others by the heat flux, and we gave that sum's delta function a Gaussian's standard deviation of 0.4 meV, which is four spacings of the lower half of the modes. The modes have Bose–Einstein statistics, and the structure is frozen at every temperature. Anharmonicity, the long free paths of sound waves, any electrons' heat and a film's interfaces are left out.", "known_error": "It usually reads low, and it failed its check on changes. For about 35 chalcogenide glasses and films at room temperature, it gave a median of about 0.75 of the measured value, and 0.6 to 1.15 for eight in ten. Most bulk selenides read about 0.7, as did Ge₂Sb₂Te₅, the best-measured film, while one laboratory's films and two Te-rich glasses mostly read high. It followed the changes among bulk Ge–Ga–Se glasses, but among like tellurides it did worse than assuming none. Other temperatures are unchecked, and many such glasses soften or crystallise below 600 K.", "at_300_k_w_per_m_k": 0.157, "along_x_y_and_z_at_300_k_w_per_m_k": [0.149, 0.132, 0.188], "by_temperature_w_per_m_k": {"100 K": 0.141, "150 K": 0.15, "200 K": 0.153, "250 K": 0.155, "300 K": 0.157, "400 K": 0.158, "500 K": 0.158, "600 K": 0.159}}, "dielectric_response": {"method": "Perturbation theory in r²SCAN+rVV10 by our DFT code, on one shifted k-point, with the ions' part from the harmonic modes at Γ. One soft mode can dominate that part in a cell.", "known_error": "These weren't checked against measurements, and defect levels in a quenched cell's gap can inflate them. In 99 chalcogenide cells the electronic constant was a median 6% above that of a method in VASP, and the static one 9%.", "electronic_dielectric_constant": 6.99, "static_dielectric_constant": 12.6, "mean_born_charges_e": {"Ge": 2.47, "In": 2.82, "Se": -1.14}}, "run_times": ["r²SCAN+rVV10 relaxation, perturbation theory with a field and Allen–Feldman sums in our DFT code (102 atoms): 1,278 s on 16 vCPUs (AMD EPYC)."]}